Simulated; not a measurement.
{"formula": "MgAs4", "space_group": "P2_1/c", "property": "Bader charges", "method": {"name": "r²SCAN, with Bader's analysis of the density", "program": "our DFT code", "known_error": "In our tests on over 100 crystals, our DFT code's and VASP's mean charges of an element differed by 0.01 e in the median, and by about 0.3 e at most, in perchlorates, where our DFT code's match a calculation with all the electrons."}, "notes": ["Sites are numbered by element in the order of the structure's list, and are given only where an element's atoms differ by 0.05 e or more.", "A Bader charge is not an oxidation state: in a salt it's usually smaller, and in an alloy it also counts how the atoms share the space.", "Our own script averages the atoms' charges, and gives any maximum of the density on a bond between two like atoms of a non-metal or metalloid to those atoms."], "caution": "The crystal's structure or ground state is in some doubt; see the notes after the results.", "structure": {"cell": {"a": 5.38, "b": 5.475, "c": 8.054, "beta": 98.64}, "sites": [["Mg", "2a", 0, 0, 0], ["As", "4e", 0.2295, 0.2077, 0.7518], ["As", "4e", 0.3886, 0.622, 0.0951]], "relaxed_in": "r²SCAN", "starting_structure": "a calculated one from the Alexandria database"}, "values": {"mean_charges_e": {"Mg": 1.62, "As": -0.41}, "charges_of_unlike_sites_e": {"As1": -0.65, "As2": -0.16}, "mean_basin_volumes_Å3": {"Mg": 6.7, "As": 27.6}}, "ground_state": {"method": "r²SCAN", "program": "our DFT code", "energy_above_hull_meV_per_atom": 0, "magnetic_order": "none"}, "notes_on_the_results": {"notes": ["The remaining notes are on the crystal's structure and ground state.", "In r²SCAN, a gap as narrow as this crystal's is often half the real one, or less."]}, "run_times": {"this_property": ["Our DFT code, r²SCAN single point with Bader charges (10 atoms, 168 k-points): 27 s on 4 vCPUs (AMD EPYC)."]}}